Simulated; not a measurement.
{"formula": "Na6VI8", "space_group": "Fm-3m", "property": "magnetic ordering temperature, exchange couplings and magnons", "method": {"name": "r²SCAN+U+rVV10 (U = 1 eV on V) fit to collinear orders' energies, with a classical Monte Carlo", "program": "The DFT code and UppASD 6.0.2", "known_error": "On oxides and fluorides with a U it was mostly too low, and came within a quarter of the measured ordering temperature for 7 of 9 in our first test but only 1 of 11 in a second, where it gave 0.1 to 2 times the measured one, and it was far too high for a ferromagnetic iodide."}, "notes": ["These values belong to the calculated collinear order, which may well not be the real one, and another order would have others.", "The couplings are from the energies of collinear orders, with the relaxed crystal held. 4 runs were made, in cells of up to 30 atoms. The k-meshes have 16 to 18 points.", "The Curie–Weiss temperature is much rougher than an ordering temperature, and can have the wrong sign where couplings compete.", "A coupling's neighbours are the number of such pairs that an atom of its first site has, on average.", "With the same couplings, quantum spins S would have mean-field and Curie–Weiss temperatures (S + 1)/S times as large as these classical ones.", "With a U the couplings and magnons may still be too strong. Classical spins order too low, which can hide that in the temperature.", "The values leave out spin–orbit coupling.", "The remaining notes are on the crystal's structure and ground state.", "In our tests on five chlorides and bromides, the gap in r²SCAN with a U was up to 1.5 eV too narrow.", "r²SCAN+U+rVV10 can choose the wrong magnetic order, or give one to a crystal that really has none."], "caution": "Some of these results are doubtful; see the notes after them.", "structure": {"cell": {"a": 12.659}, "sites": [["Na", "24d", 0, 0.25, 0.25], ["V", "4a", 0, 0, 0], ["I", "8c", 0.25, 0.25, 0.25], ["I", "24e", 0.2308, 0, 0]], "relaxed_in": "r²SCAN+U+rVV10 (U = 1 eV on V)", "starting_structure": "a calculated one, made by putting other elements into a structure from the Materials Project or the Crystallography Open Database and relaxing it with the learned potential PET-OMat"}, "values": {"neel_temperature_K": null, "mean_field_temperature_K": 0.67, "curie_weiss_temperature_K": -2.0, "model_keeps_the_order": true, "magnon_bandwidth_meV": 0.23, "mean_spins_with_what_they_induce_μB": {"V": 3.0}, "chief_couplings": [{"pair": "V–V", "distance_Å": 8.95, "neighbours": 12, "spins": "67% opposed", "J_meV": -0.04}]}, "ground_state": {"method": "r²SCAN+U+rVV10", "program": "dft", "energy_above_hull_meV_per_atom": 15, "magnetic_order": "antiferromagnetic", "kind_of_order_is_decided_in_this_method": false}, "notes_on_the_results": {"notes": ["They are fitted to E = −Σ J e·e over pairs of unit vectors, so a positive J favours parallel spins. There is 1 coupling, out to 9.0 Å, which takes in those of longer bonds. The fit misses the energies by 0.00 meV per spin, where those energies span 0.35 meV per spin.", "All of one atom's couplings add up to: V +0.17 meV. In such a sum each counts as positive where it favours this order. In the model, parallel spins lie 0.35 meV per spin above this order, with the structure held.", "In the model this order is stable against every small turn, so no spiral, canting or other order lies lower.", "In a classical Monte Carlo (UppASD) it orders at 0.22 K, against 0.67 K in mean field. In two directions or three the order has next to no stiffness against a slow twist, since its couplings are weak there, or cancel. The Monte Carlo's figure then rests on what little holds the order together, and on the shape of the sample that was simulated, so it isn't given as a value. Whether and where the real crystal orders would also depend on quantum fluctuations and on the anisotropy, which is left out.", "The magnons are from linear spin-wave theory without anisotropy, and long waves travel at 0.22 km/s in the fastest direction. The long waves' speed in the slowest direction couldn't be settled. But the long waves depend too much on distant couplings for that to be given as a value.", "The remaining notes are on the crystal's structure and ground state.", "The magnetic order is undecided, since the lowest states are too close to rank with confidence. The spins lie 9.0 Å or more apart and hardly couple, so they would be paramagnetic at all but the lowest temperatures.", "The gap depends on the order: in r²SCAN+U+rVV10 and on the same k-points, another state, with a net moment of 3.0 μB per formula unit, has a gap that is 0.08 eV narrower."]}, "run_times": {"this_property": ["r²SCAN+U+rVV10 single point, 4 runs (30 atoms, spin-polarised): from 14 s (16 k-points) to 19 s (18 k-points) on 16 vCPUs (Intel Xeon), summing to 64 s.", "UppASD, classical Heisenberg Monte Carlo temperature scan with the model's ground state and spin waves (2 spins and 12 couplings per cell, supercells of some thousands of spins): 15 s on 16 vCPUs (Intel Xeon).", "Together these used 21 vCPU-minutes."]}}